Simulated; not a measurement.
{"formula": "LaRhSb2", "space_group": "P4/nmm", "property": "magnetic ground state among collinear orders", "method": {"name": "r²SCAN+rVV10", "program": "dft", "known_error": "On metals with no moment on V to Ni or in an f shell in our tests, it told rightly whether a magnet has a net moment or is an antiferromagnet in 4 of 7, gave moments to 7 of 18 that have no magnetic order, and made weak magnets' moments several times too large. Its competing phases and elements may have used any of our builds. Put on one zero, their energies agreed within 0.13 meV per atom in nine of ten, but about one magnetic run in fifty ended in another state."}, "notes": ["The moments are spins alone, and a site's is that within a sphere whose radius is about 0.4 of its atom's shortest bond.", "The values with spin–orbit coupling rest on a further run, with no atom moved and the spins started along c. All the others leave it out.", "The polarisation is averaged over about 0.1 eV.", "The magnetic orders were compared without spin–orbit coupling, which is strong on Rh, and can change which is lowest."], "caution": "Some of these results are doubtful; see the notes after them.", "structure": {"origin_choice": 2, "cell": {"a": 4.405, "c": 10.318}, "sites": [["La", "2c", 0.25, 0.25, 0.2519], ["Rh", "2a", 0.75, 0.25, 0], ["Sb", "2b", 0.75, 0.25, 0.5], ["Sb", "2c", 0.25, 0.25, 0.8603]], "relaxed_in": "r²SCAN+rVV10", "starting_structure": "a calculated one from the Alexandria database"}, "values": {"magnetic_order": "ferromagnetic", "kind_of_order_is_decided_in_this_method": false, "net_moment_μB_per_formula_unit": 0.35, "magnetisation_T": 0.041, "site_moments_μB": {"Rh": 0.34}, "spin_polarisation_at_fermi_level_percent": 17, "with_spin_orbit": {"sizes_of_spin_moments_μB": {"Rh": 0.32}, "net_spin_moment_μB_per_formula_unit": 0.33}, "without_it_on_the_same_k_points": {"sizes_of_spin_moments_μB": {"Rh": 0.34}, "net_spin_moment_μB_per_formula_unit": 0.35}, "list_of_orders": [{"order": "parallel spins", "energy_meV_per_magnetic_atom": 0}, {"order": "spins opposed in none of the Rh–Rh pairs at 3.11 Å and all at 10.32 Å", "energy_meV_per_magnetic_atom": 1.8}, {"order": "spins opposed in half of the Rh–Rh pairs at 3.11 Å and none at 10.32 Å (0.2 μB on Rh)", "energy_meV_per_magnetic_atom": 2.6}, {"order": "spins opposed in half of the Rh–Rh pairs at 3.11 Å and all at 10.32 Å (0.2 μB on Rh)", "energy_meV_per_magnetic_atom": 3.5}]}, "ground_state": {"method": "r²SCAN+rVV10", "program": "dft", "energy_above_hull_meV_per_atom": 77}, "notes_on_the_results": {"notes": ["By their coarse meshes of k-points, the list's energies can be several meV off.", "The magnetic order is undecided, since the lowest states are too close to rank with confidence. One of them has opposed spins and no net moment, and the values are for another. DFT often gives a metal weak moments that the real one lacks, so this one's may not be real.", "This is the lowest state found from nine collinear starts. The list's distances and energies, per Rh, are from rougher runs with fewer k-points, on the structure relaxed from parallel spins. With the full k-points, and relaxed only where that promised a gain, the best other state lies 0.3 meV per Rh higher. The list leaves out the state without moments, which lies at +6.2."]}}